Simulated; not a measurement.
{"formula": "Ba2MgCu2", "space_group": "R-3m", "property": "electric field gradients and quadrupole couplings", "method": {"name": "r²SCAN+rVV10", "program": "dft", "known_error": "In our tests on 74 crystals, none a known magnet or with a U, 83 quadrupole couplings lay typically 10% from the measured ones, but small ones can be far off, and in four salts with nearly degenerate d orbitals Fe's Mössbauer splittings were mostly 1.6 to 3 times too large."}, "notes": ["The gradients are for atoms at rest. Vzz is the tensor's principal value of largest size. A coupling is the size of eQVzz/h, for the isotope's tabulated quadrupole moment Q (Stone, IAEA, INDC(NDS)-0833, 2021).", "The gradients are those of the magnetic state, whose order, uneven filling of the orbitals or slight distortion can give a site a gradient or an asymmetry that the structure's symmetry forbids. Where it makes a site's atoms differ, the largest is given. An NQR line leaves out the hyperfine field of that order, which would split it."], "caution": "Some of these results are doubtful; see the notes after them.", "values": {"sites": {"Ba": {"Vzz_1e21_V_per_m2": 1.05, "asymmetry": 0.0, "isotope": "137Ba", "quadrupole_coupling_size_MHz": 5.97, "highest_NQR_line_MHz": 2.98}, "Mg": {"Vzz_1e21_V_per_m2": 2.76, "asymmetry": 0.0, "isotope": "25Mg", "quadrupole_coupling_size_MHz": 13.3, "highest_NQR_line_MHz": 3.98}, "Cu": {"Vzz_1e21_V_per_m2": 6.15, "asymmetry": 0.0, "Vzz_axis": "along c", "isotope": "63Cu", "quadrupole_coupling_size_MHz": 32.7, "highest_NQR_line_MHz": 16.4}}}, "structure": {"cell": {"a": 4.527, "c": 28.499}, "sites": [["Ba", "6c", 0, 0, 0.4272], ["Mg", "3a", 0, 0, 0], ["Cu", "6c", 0, 0, 0.3199]], "relaxed_in": "r²SCAN+rVV10", "starting_structure": "a calculated one from the Alexandria database"}, "ground_state": {"method": "r²SCAN+rVV10", "program": "dft", "energy_above_hull_meV_per_atom": 65, "magnetic_order": "antiferromagnetic"}, "notes_on_the_results": {"notes": ["By Löwdin's projections, Cu's d orbitals hold 9.81 electrons, and dxy + dx²−y² − (dxz + dyz)/2 − dz² is 0.00, with z along the axis of Vzz. These counts move charge from anions to cations, so they compare only between sites with like neighbours, and to about 0.03 electron. A positive imbalance makes Vzz more positive, but uneven p orbitals, which aren't counted, often outweigh it.", "At Ba and Mg, a coarser mesh of k-points may change the gradient by up to a quarter, or by 0.04 × 10²¹ V/m² where it is small.", "The remaining notes are on the crystal's structure and ground state.", "Each spin is spread over several atoms or lies between them. The spin density's absolute value adds up to 0.90 μB per formula unit, and the moments within atomic spheres, without their signs, to 0.03. The state that counts as parallel spins has a net moment of 0.99 μB per formula unit. DFT often gives a metal weak moments that the real one lacks, so this one's may not be real."]}, "run_times": {"this_property": ["r²SCAN+rVV10 single point with electric field gradients, 2 runs (10 atoms, spin-polarised): 7.4 min (675 k-points) and 33 min (1,568 k-points) on 4 vCPUs (Intel Xeon).", "r²SCAN+rVV10 single point with electric field gradients, 2 runs (10 atoms, spin-polarised): 6.7 min (675 k-points) and 24 min (1,568 k-points) on 16 vCPUs (Intel Xeon).", "r²SCAN+rVV10 single point (10 atoms, 289 k-points, spin-polarised): 4.9 min on 4 vCPUs (Intel Xeon).", "r²SCAN+rVV10 single point (10 atoms, 289 k-points, spin-polarised): 2.9 min on 16 vCPUs (Intel Xeon).", "Together these used 12 vCPU-hours."]}}